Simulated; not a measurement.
{"property": "formation energy and charge levels of a defect in a 2D semiconductor or insulator", "host": "monolayer WS₂ (2H)", "formula": "WS2", "defect": "an interstitial of B inside the layer", "symbol": "B_i", "series": ["Interstitials in monolayer WS₂, with what is put in changing", "Monolayers with B as an interstitial, with the host changing"], "method": "Plane-wave PAW DFT in our DFT code, on a free-standing monolayer that repeats only in its plane, with no symmetry and no vibrations. r²SCAN+rVV10 made 89 rough relaxations in a cell of 48 sites at one k-point, from different sites, remade bonds, random moves and net spins, and from the lowest neutral shapes among 120 relaxations in the learned potential PET-MAD and in another. r²SCAN+rVV10 relaxed the lowest few at each charge in the main cell of 108 sites at Γ, and HSE06, which has no dispersion here, relaxed the lowest few of those, and each charge's shape at the next. r²SCAN+rVV10 also tried HSE06's lowest. rev-vdW-DF2 relaxed only r²SCAN+rVV10's lowest, or failing that HSE06's. Each of these three functionals has its own lattice, which is held. Forces were brought under 0.025 eV/Å. The charges from −2 to +2 were tried. The screened hybrid is a single point on HSE06's structure. It is r²SCAN with a share of exact exchange that follows the sheet's calculated screening, from 7% at short range to 100% at long range. Spin–orbit coupling is only in the values that name it, which are single points with any moment along the normal. Each listed charge's lowest state in the main cell was tested by our DFT code's search for lower electronic states. A charged cell is corrected to a lone defect by our own form of the dielectric-slab correction (after Komsa and others, Phys. Rev. X 4, 031044), with r²SCAN+rVV10's static polarisabilities and the far atoms' potentials.", "lab_check_and_known_error": "This kind missed its lab check for levels, sites and ionisation energies, and passed it for the type of doping. The levels were measured by tunnelling in Mo and W dichalcogenides on substrates, while these sheets are free, and are themselves uncertain by 0.1 to 0.35 eV. With spin–orbit shifts added, HSE06's one-electron levels missed 21 measured depths by 0.30 eV on average (14% of the gap, against a mark of 10%), mostly by being shallower, and ordered 87% of clearly different pairs rightly. Its charge transition levels missed 12 by 0.29 eV (15%), the screened hybrid's by 0.27 (14%), and both ordered only 55% rightly. HSE06 had the measured type of doping in 24 of 26 cases, and the site, shape or spin in 10 of 14, some of them measured on thicker crystals, and two hosts' ionisation energies missed by 3% on average. Before doubtful measurements were set aside those were 25 of 29, 10 of 15 and, for three hosts, 6%. No formation energy was checked against a measurement. In r²SCAN+rVV10, and mostly in Mo and W dichalcogenides, a cell about twice as large moved formation energies and levels by 0.02 eV on average (under 1% of the mean energy or gap), though a shallow carrier's can move by 0.2. In that functional VASP repeated 49 formation energies to 0.02 eV on average (0.7% of their mean size), and 99 levels to under 0.01 eV (0.3% of the gap). In 59 cases from across this kind, a search with three times the starts found an HSE06 state that was over 0.1 eV lower (4% of a typical gap) at 10 of 195 charges, by up to 0.85 eV, though at none in a Mo or W dichalcogenide.", "definitions": "A defect counts as named while its guests stay near their sites and no other atom leaves its own by most of a bond. Other defects of the same atoms, such as swaps, weren't searched in full. Charge transition levels are thermodynamic, between the lowest shapes and spins found at each charge, and include the weakly screened energy of charging a sheet in vacuum. Of the band gaps, only the screened hybrid's and G₀W₀'s have that energy too, so a level just beyond another method's edge (a negative depth) can be inside a free sheet's gap. The screened hybrid's depths can be a few tenths of an eV too large, as its gap is mostly wider than G₀W₀'s and lacks spin–orbit coupling. A substrate or a dielectric would narrow the gap, and make donors and acceptors shallower. A carrier spreads over the cell if its mean weight on the outer half of the atoms is over 60% of that on all. A charge that is only such a carrier isn't counted, and a method that doesn't hold a charge has no value for its levels. A defect that is positive at mid-gap acts as a donor, and one that is negative as an acceptor, while a neutral one may still be a deep trap. There two charges are given where a level lies within 0.1 eV, and a neutral defect's spread carrier counts as given up. The screening length is 2π times the in-plane polarisability. One-electron levels are Kohn–Sham eigenvalues above that method's valence band, aligned by the far atoms with no charge correction. They're among the ten bands on either side of the last filled one, less those that spread over the cell. Without spin or spin–orbit coupling each holds two electrons. HSE06's solid reservoirs have r²SCAN+rVV10's cells, which are scaled to its own minimum unless they hold layers, chains or molecules. In a limit that is rich in one of the host's elements, the monolayer sets the other's, and no further compound is considered. A method in which the monolayer is unstable against its elements has no such limits. Heights count from the bent sheet, and nearest atoms are in Å from the defect's middle, with z along the normal. Moments are Hirshfeld's. A small v is a vacancy.", "notes": ["In HSE06 and r²SCAN+rVV10 neutral B_i is metastable, since the same atoms are lower as another defect, which is described at the end. No barrier between them was calculated, and no other neutral value is of that form.", "In r²SCAN+rVV10 the level to the charge +2 lies well inside the valence band, and isn't listed.", "At the charge +1 the atoms ended as another defect than HSE06's, or didn't settle, in rev-vdW-DF2, so those values are left out.", "In r²SCAN+rVV10 the level to the charge -2 lies well inside the conduction band, and isn't listed."], "host_values": {"lattice_constants_Å": {"HSE06": [3.159], "r²SCAN+rVV10": [3.17], "rev-vdW-DF2": [3.173]}, "bonds_in_HSE06_Å": {"W–S": [2.4]}, "band_gap_eV": {"HSE06": 2.36, "screened hybrid": 2.93, "r²SCAN+rVV10": 1.97, "rev-vdW-DF2": 1.86, "r²SCAN+rVV10 with spin–orbit coupling": 1.71, "G₀W₀ from r²SCAN, on HSE06's structure": 2.7}, "valence_band_from_the_vacuum_eV": {"HSE06": -6.11, "screened hybrid": -6.43, "r²SCAN+rVV10": -5.95, "rev-vdW-DF2": -5.93, "r²SCAN+rVV10 with spin–orbit coupling": -5.72}, "static_screening_length_in_r²SCAN+rVV10_Å": 37.7, "formation_energy_eV_per_formula_unit": {"HSE06": -2.74, "r²SCAN+rVV10": -2.55, "rev-vdW-DF2": -2.49}}, "formation_energy_when_neutral_eV": {"caution": "Some of these results are doubtful; see the notes after them.", "from α-B": {"HSE06": 4.28, "r²SCAN+rVV10": 4.25, "rev-vdW-DF2": 4.15}, "notes_on_the_results": {"caution": ["At the charge 0 the same atoms were 1.2 eV lower as another defect, in HSE06, which isn't counted."]}}, "energy_released_as_the_free_neutral_atom_joins_the_sheet_eV": {"HSE06": 1.93, "r²SCAN+rVV10": 2.05, "rev-vdW-DF2": 2.05}, "charge_with_the_Fermi_level_at_mid_gap": {"HSE06": "+1 or 0", "screened hybrid": "+1 or 0", "r²SCAN+rVV10": "+1 or 0"}, "charges_stable_within_the_gap": {"HSE06": [1, 0, -1], "screened hybrid": [1, 0, -1]}, "charge_transition_levels": [{"transition": "(+1/0)", "caution": "Some of these results are doubtful; see the notes after them.", "from_the_vacuum_eV": {"HSE06": -4.88, "screened hybrid": -4.91, "r²SCAN+rVV10": -4.89, "r²SCAN+rVV10 with spin–orbit coupling": -4.89}, "above_the_valence_band_eV": {"HSE06": 1.24, "screened hybrid": 1.52, "r²SCAN+rVV10": 1.06, "r²SCAN+rVV10 with spin–orbit coupling": 0.83}, "below_the_conduction_band_eV": {"HSE06": 1.12, "screened hybrid": 1.4, "r²SCAN+rVV10": 0.91, "r²SCAN+rVV10 with spin–orbit coupling": 0.88}, "notes_on_the_results": {"caution": ["At the charge 0 the same atoms were 1.2 eV lower as another defect, in HSE06, which isn't counted."]}}, {"transition": "(0/-1)", "caution": "Some of these results are doubtful; see the notes after them.", "from_the_vacuum_eV": {"HSE06": -4.47, "screened hybrid": -4.37, "r²SCAN+rVV10": -4.42, "rev-vdW-DF2": -4.54, "r²SCAN+rVV10 with spin–orbit coupling": -4.44}, "above_the_valence_band_eV": {"HSE06": 1.65, "screened hybrid": 2.06, "r²SCAN+rVV10": 1.53, "rev-vdW-DF2": 1.39, "r²SCAN+rVV10 with spin–orbit coupling": 1.29}, "below_the_conduction_band_eV": {"HSE06": 0.72, "screened hybrid": 0.87, "r²SCAN+rVV10": 0.44, "rev-vdW-DF2": 0.47, "r²SCAN+rVV10 with spin–orbit coupling": 0.43}, "notes_on_the_results": {"caution": ["At the charge 0 the same atoms were 1.2 eV lower as another defect, in HSE06, which isn't counted."]}}], "agreement_of_the_methods": "HSE06, r²SCAN+rVV10 and rev-vdW-DF2 agree on the sign of the formation energy from the elements, and span 0.13 eV, or 3% of the largest. HSE06, screened hybrid and r²SCAN+rVV10 agree on its charge at mid-gap, though a level lies close to there. From the vacuum, the 3 functionals' (+1/0) levels span 0.03 eV, or 1% of HSE06's gap. From the vacuum, the 4 functionals' (0/-1) levels span 0.17 eV, or 7% of HSE06's gap.", "states": [{"charge": 1, "method": "HSE06", "net_spin_μB": 0, "structure": "One B lies 1.37 Å from the sheet's middle plane, with 2 S at 1.72 and 1.98 Å and 2 W at 2.01 and 2.55 Å. Of the host's atoms, these have drawn apart: S–W from 2.40 to 3.45 Å.", "Bader_charges_e": ["B +0.79"], "one_electron_levels_in_the_gap_eV": {"HSE06": ["2.10: empty, 58% on W, 34% on S, 8% on B", "2.19: empty, 64% on W, 33% on S", "2.36: empty, 58% on W, 40% on S"], "r²SCAN+rVV10 with spin–orbit coupling": ["1.40 (×2): empty", "1.52 (×2): empty", "1.62 (×2): empty"]}, "charge_correction_eV": 0.8, "nearest_atoms": ["B 0.00 0.00 -1.41", "S 1.03 -1.16 -2.16", "S -0.92 1.74 -1.63", "W -1.13 0.06 0.24", "W 2.22 -0.06 -0.15", "S -2.59 -0.91 -1.44", "S 2.24 1.83 -1.63", "W 0.64 -2.75 -0.15", "S 0.65 -0.97 1.46", "W 0.63 2.70 -0.03"], "next_states_found": [{"higher_by_eV": {"HSE06": 0.25}, "net_spin_μB": 0, "structure": "One B lies 0.68 Å from the sheet's middle plane, in a hollow, with 2 S at 1.88 Å and 3 W at 2.00 and 2.22 (×2) Å."}]}, {"charge": 0, "method": "HSE06", "net_spin_μB": 1, "structure": "One B lies 1.34 Å from the sheet's middle plane, in a hollow, with 2 S at 1.82 Å and 3 W at 2.07 and 2.83 (×2) Å. Of the host's atoms, these have drawn apart: S–W from 2.40 to 3.19 Å and S–W from 2.40 to 3.20 Å.", "largest_moments_μB": ["W 0.69"], "Bader_charges_e": ["B +0.90"], "one_electron_levels_in_the_gap_eV": {"HSE06": ["0.27: up, filled, 59% on W, 35% on S, 5% on B", "0.58: up, filled, 63% on W, 33% on S", "0.38: down, filled, 57% on W, 36% on S, 8% on B", "2.14: down, empty, 61% on W, 36% on S"], "r²SCAN+rVV10 with spin–orbit coupling": ["0.14: filled", "0.25: filled", "0.52: filled", "1.45: empty"]}, "nearest_atoms": ["B 0.00 0.00 -1.29", "S 1.10 -1.33 -1.86", "S -0.61 1.62 -1.86", "W -0.75 -0.42 0.59", "S -2.16 -1.24 -1.25", "W 2.51 -0.36 -0.06", "W 0.94 2.36 -0.06", "S 2.56 1.48 -1.60", "S 1.08 -1.33 1.68", "S -0.61 1.61 1.68", "W 0.94 -3.07 0.01", "W -2.19 2.35 0.01"], "next_states_found": [{"higher_by_eV": {"HSE06": 0.08}, "net_spin_μB": 1, "structure": "One B lies 1.50 Å from the sheet's middle plane, bridging two atoms, with 2 S at 1.73 and 1.83 Å and 2 W at 2.07 and 2.57 Å. Of the host's atoms, these have drawn apart: S–W from 2.40 to 3.39 Å. The sheet bends by 0.1 Å across the cell."}, {"higher_by_eV": {"HSE06": 0.14}, "net_spin_μB": 1, "structure": "One B lies 0.37 Å from the sheet's middle plane, in a hollow, with 3 W at 2.01 and 2.16 (×2) Å and 2 S at 2.04 Å."}]}, {"charge": -1, "method": "HSE06", "net_spin_μB": 0, "structure": "One B lies in the sheet's middle plane, in a hollow, with 3 W at 2.09 Å.", "Bader_charges_e": ["B +0.19"], "one_electron_levels_in_the_gap_eV": {"HSE06": ["0.05: filled, 59% on W, 40% on S", "0.47 (×2): filled, 51% on W, 36% on S, 13% on B"], "r²SCAN+rVV10 with spin–orbit coupling": ["0.23 (×2): filled", "0.48 (×2): filled"]}, "charge_correction_eV": 0.78, "nearest_atoms": ["B 0.00 0.00 0.00", "W 1.81 -1.04 0.00", "W 0.00 2.09 0.00", "W -1.81 -1.04 0.00", "S 1.58 0.92 -1.51", "S 0.00 -1.83 -1.51", "S 1.58 0.92 1.51", "S 0.00 -1.83 1.51", "S -1.59 0.92 -1.51", "S -1.59 0.92 1.51", "W 3.17 1.83 0.00", "W 0.00 -3.66 0.00", "W -3.18 1.83 0.00"], "next_states_found": [{"higher_by_eV": {"HSE06": 0.58}, "net_spin_μB": 0, "structure": "One B lies 1.35 Å from the sheet's middle plane, in a hollow, with 2 S at 1.83 Å and 3 W at 2.07 and 2.80 (×2) Å. Of the host's atoms, these have drawn apart: S–W from 2.40 to 3.23 Å (×2)."}]}], "lowest_neutral_shapes_of_the_search": [{"method": "r²SCAN+rVV10, roughly, in the small cell", "above_the_lowest_eV": 0.0, "net_spin_μB": 1, "structure": "One B lies 1.35 Å from the sheet's middle plane, in a hollow, with 2 S at 1.83 Å and 3 W at 2.07 and 2.83 (×2) Å. Of the host's atoms, these have drawn apart: S–W from 2.41 to 3.19 Å and S–W from 2.41 to 3.22 Å."}, {"method": "r²SCAN+rVV10, roughly, in the small cell", "above_the_lowest_eV": 0.09, "net_spin_μB": 1, "structure": "One B lies 1.20 Å from the sheet's middle plane, bridging two atoms, with 2 S at 1.76 and 1.88 Å and 3 W at 2.05, 2.52 and 2.85 Å. Of the host's atoms, these have drawn apart: S–W from 2.41 to 3.45 Å."}, {"method": "r²SCAN+rVV10, roughly, in the small cell", "above_the_lowest_eV": 0.22, "net_spin_μB": 1, "structure": "One B lies 0.46 Å from the sheet's middle plane, in a hollow, with 2 S at 2.00 Å and 3 W at 2.01 and 2.17 (×2) Å."}, {"method": "r²SCAN+rVV10, roughly, in the small cell", "above_the_lowest_eV": 0.25, "net_spin_μB": 1, "structure": "One B lies in the sheet's middle plane, in a hollow, with 3 W at 2.02 (×2) and 2.22 Å and 2 S at 2.08 Å."}], "the_same_neutral_atoms_as_another_defect": {"lower_by_eV": {"HSE06": 1.19, "r²SCAN+rVV10": 1.26}, "method": "HSE06", "net_spin_μB": 1, "structure": "One S lies 1.14 Å outwards and 0.72 Å sideways from a site of S, with 1 B at 1.68 Å and 1 W at 2.76 Å. From it, that site's other neighbours are 2 W at 3.59 Å. One B lies 0.20 Å inwards and 0.27 Å sideways from a site of S, with 1 S at 1.68 Å and 3 W at 2.22 (×2) and 2.38 Å."}, "run_times": ["r²SCAN+rVV10 single point in our DFT code (48 atoms): 13 s on 4 vCPUs (AMD EPYC).", "r²SCAN+rVV10 rough relaxations of the search, up to eight in turn, in our DFT code, 18 runs (49 atoms): 58 to 1,461 s each on 4 vCPUs (AMD EPYC, Intel Xeon).", "relaxations with a learned potential, and not DFT (49 atoms): 10 s on one shared H100.", "relaxations with the learned potential PET-MAD, and not DFT (49 atoms): 136 s on 16 vCPUs (AMD EPYC).", "r²SCAN+rVV10 single point in our DFT code, 5 runs (108 to 109 atoms): 21 to 67 s each on 16 vCPUs (AMD EPYC).", "r²SCAN+rVV10 relaxation in our DFT code, 17 runs (109 atoms): 48 to 493 s each on 16 vCPUs (AMD EPYC, Intel Xeon).", "HSE06 single point in our DFT code (108 atoms): 15 s on one H200.", "HSE06 relaxation in our DFT code, 11 runs (109 atoms): 11 to 29 s each on one H200.", "r²SCAN+rVV10 search for a lower electronic state in our DFT code, 5 runs (109 atoms): 162 to 430 s each on 16 vCPUs (AMD EPYC, Intel Xeon).", "HSE06 search for a lower electronic state in our DFT code, 4 runs (109 atoms): 30 to 45 s each on one H200.", "screened hybrid single point in our DFT code (108 atoms): 20 s on one H200.", "screened hybrid single point with a search for a lower electronic state in our DFT code, 3 runs (109 atoms): 36 to 69 s each on one H200.", "rev-vdW-DF2 single point in our DFT code (108 atoms): 19 s on 16 vCPUs (AMD EPYC).", "rev-vdW-DF2 relaxation with a search for a lower electronic state in our DFT code, 3 runs (109 atoms): 81 to 168 s each on 16 vCPUs (AMD EPYC).", "r²SCAN+rVV10 spin–orbit single point in our DFT code (108 atoms): 9 s on one H200.", "r²SCAN+rVV10 spin–orbit single point with a search for a lower electronic state in our DFT code, 3 runs (109 atoms): 17 to 25 s each on one H200.", "HSE06 search for a lower electronic state in our DFT code (109 atoms): 638 s on 32 vCPUs (Intel Xeon)."]}